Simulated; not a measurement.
{"formula": "Fe4Rh5Pt", "space_group": "P4/mmm", "property": "magnetocrystalline anisotropy and orbital moments", "method": {"name": "r²SCAN with spin–orbit coupling, in the projected form, by second variation, summed by tetrahedra", "program": "dft", "known_error": "On 20 ferromagnetic metals in our tests, given their measured structures and orders, it had the measured easy direction for 16 and the anisotropy constant within a factor of two for 10, but another order can reverse its sign. r²SCAN has no unique form for spins that can tilt. On 60 random magnets with small cells, in the DFT code but with smearing, older PAW data and coarser k-meshes, the spin–orbit part in its multicollinear form, which we trust less, differed from the projected form's by a median of 21%, and had the other sign for 6. In the projected form, second variation came within 10% of self-consistent runs for 56 of the 58 of those that had both."}, "notes": ["With so heavy an element, second variation can be a third off a self-consistent result.", "The anisotropy is for 0 K, and includes the dipolar energy. We haven't tested the orbital moments against measurements.", "An element's sites are numbered as they come in the structure.", "The remaining notes are on the crystal's structure and ground state.", "r²SCAN puts the magnetic metals Cr, Fe and Co too low in energy beside many of their compounds, so one that has been made can seem unstable, most of all where that element is among its competing phases.", "The magnetic orders were compared without spin–orbit coupling, which is strong on Rh, and can change which is lowest.", "r²SCAN can give a metal moments that are too large, or that the real one lacks, and can choose the wrong order."], "caution": "The crystal's structure or ground state is in some doubt; see the notes after the results.", "structure": {"cell": {"a": 2.969, "c": 15.566}, "sites": [["Fe", "2g", 0, 0, 0.0976], ["Fe", "2g", 0, 0, 0.2932], ["Rh", "1c", 0.5, 0.5, 0], ["Rh", "2h", 0.5, 0.5, 0.1929], ["Rh", "2h", 0.5, 0.5, 0.3815], ["Pt", "1b", 0, 0, 0.5]], "relaxed_in": "r²SCAN", "starting_structure": "a calculated one from the Alexandria database"}, "values": {"anisotropy_constant_MJ_per_m3": -5.2, "anisotropy_energy_meV_per_magnetic_atom": -1.1, "easy_plane_at_right_angles_to": "c", "direction_is_clear_of_the_k_point_error": true, "field_that_turns_it_out_of_the_plane_T": 8.0, "spin_magnetisation_T": 1.63, "orbital_moments_μB": {"spins along c": {"Fe1": 0.065, "Fe2": 0.059, "Rh1": 0.067, "Rh2": 0.065, "Rh3": 0.064, "Pt": 0.122}, "spins along a": {"Fe1": 0.066, "Fe2": 0.055, "Rh1": 0.068, "Rh2": 0.067, "Rh3": 0.052, "Pt": 0.126}}}, "ground_state": {"method": "r²SCAN", "program": "dft", "energy_above_hull_meV_per_atom": 41, "magnetic_order": "ferromagnetic"}, "notes_on_the_results": {"notes": ["Spin–orbit coupling is added to the collinear state by second variation. In r²SCAN the spin moments within atomic spheres are Fe1 3.45, Fe2 3.38, Rh1 1.12, Rh2 1.11, Rh3 1.09, Pt 0.40 μB. The magnetic atoms are taken to be those of Fe1 and Fe2.", "The spins lie in the plane at right angles to c. Along c they cost 1.11 meV per magnetic atom more, so K = −5.20 MJ/m³, to within about 0.31 from the k-points and how they are summed.", "In meV per magnetic atom, the energy along a less that along c is made of −1.02 from spin–orbit coupling in second variation with smearing, −0.05 from removing the smearing and −0.04 from the dipolar fields between the atoms (without a sample's shape). Half the change in each element's spin–orbit energy is Fe +0.00, Rh −0.06, Pt −0.82. That splits what two elements cause together equally between them, and would add up to the first part if second order were exact.", "Orbital moments are means over a site's atoms, projected on orthogonalised (Löwdin) atomic orbitals, in second variation, and positive where parallel to the atom's spin.", "As a magnet it has no easy axis, and so no magnetic hardness.", "The dipolar part is summed over the spin density of the run without spin–orbit coupling. It leaves out each atom's field on itself, taking an atom to be all the points that lie nearest to it. With touching spheres as the atoms, it would be −0.03 meV per magnetic atom, in place of −0.04.", "In its projected form, r²SCAN sees the spin density only along the direction that is being tested, so a tilt of the spins away from that direction has no exchange field.", "The finest k-mesh has 4,056 points. The directions' energies are summed on it by tetrahedra, which have no smearing but converge more slowly with the k-mesh. The density, the spin and orbital moments and the elements' shares have a Gaussian smearing of 0.1 eV. The PAW data and the cutoff, of 627 eV, are the defaults of the DFT code.", "The remaining notes are on the crystal's structure and ground state.", "The crystal's relaxation moved far from the starting structure."]}, "run_times": {"this_property": ["r²SCAN single point (10 atoms, 507 k-points, spin-polarised): 83 s on 4 vCPUs (Intel Xeon).", "NumPy and SciPy, dipolar sum over the spin density: 11 s on 4 vCPUs (Intel Xeon).", "r²SCAN single point with force-theorem magnetic anisotropy, continued from the converged state (10 atoms, 507 k-points, 4,056-point k-mesh for the non-self-consistent bands, spin-polarised): 15 min on 4 vCPUs (Intel Xeon).", "Together these used 66 vCPU-minutes."]}}